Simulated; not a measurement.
{"formula": "Na2C2", "space_group": "I4_1/acd", "property": "Bader charges", "method": {"name": "r²SCAN, with Bader's analysis of the density", "program": "our DFT code", "known_error": "In our tests on over 100 crystals, our DFT code's and VASP's mean charges of an element differed by 0.01 e in the median, and by about 0.3 e at most, in perchlorates, where our DFT code's match a calculation with all the electrons."}, "notes": ["A Bader charge is not an oxidation state: in a salt it's usually smaller, and in an alloy it also counts how the atoms share the space.", "Our own script averages the atoms' charges, and gives any maximum of the density on a bond between two like atoms of a non-metal or metalloid to those atoms.", "The remaining notes are on the crystal's structure and ground state.", "The gap in r²SCAN is typically 20 to 30% too narrow, by our tests."], "values": {"mean_charges_e": {"Na": 0.85, "C": -0.85}, "mean_basin_volumes_Å3": {"Na": 10.0, "C": 24.9}}, "structure": {"origin_choice": 2, "cell": {"a": 6.721, "c": 12.523}, "sites": [["Na", "16e", 0.1864, 0, 0.25], ["C", "16f", 0.0659, 0.3159, 0.125]], "relaxed_in": "r²SCAN", "starting_structure": "a measured one from the Crystallography Open Database"}, "ground_state": {"method": "r²SCAN", "program": "our DFT code", "energy_above_hull_meV_per_atom": 115, "magnetic_order": "none"}, "run_times": {"this_property": ["Our DFT code, r²SCAN single point with Bader charges (16 atoms, 147 k-points): 15 s on 4 vCPUs (AMD EPYC)."]}}